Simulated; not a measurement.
{"title": "On LiF(100), B(OCH₃)₃ hands one OCH₃ to one Li atom, and leaves with one of the surface's halogen atoms", "sort": "barrier of a ligand exchange", "process": "A model of a step in thermal atomic layer etching. Materials and reagents are varied systematically, so this pair needn't be a known or workable etch.", "equation": "F* + B(OCH₃)₃ → OCH₃* + BF(OCH₃)₂", "notation": "A star marks what is bound to the surface. Each gas is the one written molecule, though some would condense or form dimers, as those of Al and Ga do strongly.", "surface": "LiF(100). The reacting atom is one of the top Li atoms, chosen for its low coordination. It starts with 5 F as neighbours, of which no F is terminal. Only paths that hand the ligand to that atom were searched.", "series": [{"series": "On fluorides and fluorinated surfaces, B(OCH₃)₃ hands one OCH₃ to a metal atom, and leaves with one of the surface's halogen atoms", "what_changes": "the surface", "here": "LiF(100)"}, {"series": "On LiF(100), a reagent hands one OCH₃ to one Li atom, and leaves with one of the surface's halogen atoms", "what_changes": "the reagent", "here": "B(OCH₃)₃"}, {"series": "On LiF(100), BL₃ hands one L to one Li atom, and leaves with one of the surface's halogen atoms", "what_changes": "the ligand L", "here": "OCH₃"}], "method": {"slab": "The slab was cut from the crystal, at r²SCAN+rVV10's lattice, as a stoichiometric and nonpolar one whose ending the learned potential PET-MAD chose. Both its sides were relaxed in r²SCAN+rVV10 before its lowest atoms were held. For this record DFT relaxed all but the 60 held atoms of the slab's 150 (Li₇₅F₇₅), in a periodic cell of 11.58 by 11.58 Å at 118° (1.18 nm²) that is 25 Å high.", "dft": "Plane-wave PAW DFT, with a cutoff of 570 eV (around which the plane waves fade out), the Γ point alone, Gaussian smearing of 0.02 eV and a dipole correction. Each gas is one molecule in a box, at the same cutoff. Structures were converged on r²SCAN+rVV10's own forces, to 0.03 eV/Å unless a doubt says otherwise, by our optimiser, in which a learned potential only chooses the next point. Each energy is then a single point with a search for lower electronic states, magnetic ones included. The values in HSE06-D3(BJ), rev-vdW-DF2, RPBE and ωB97M-V are such single points on r²SCAN+rVV10's structures, and not those methods' own minima or saddles. RPBE has no dispersion term, so can put a state that dispersion binds, as it does a large adsorbed molecule, far too high.", "search": "Paths were searched with the potential PET-MAD (PET-MAD-S 1.6, learned from r²SCAN without spin), with D3(BJ) added. From 48 choices of reacting atoms it relaxed 412 poses with the bonds half made, tried to climb from 67 of them to saddles, and drove the bonds from 30 other starts, and found 39 paths, repeats included. The choices were of these sorts: B goes to a bridging F of the same Li atom; B goes to a bridging F that isn't bonded to that Li atom. 4 of the lowest paths were then tried in the DFT run that was kept. A path, or another reaction altogether, may exist. Where a path's products lie above its saddle, it was ranked mostly by their energy in the potential.", "warnings": "The optimiser's points go through the program's interface for dynamics, which can warn of a trajectory's energy whenever the search jumps to an unrelated structure. A real change of electronic state at a given structure shows against its single point, and is then listed as a doubt."}, "known_errors": ["This sort missed our check against the temperatures at which chlorosilanes begin to exchange Cl for F on fluoride powders, which tests only an order. Over 14 cases, the path's highest point over the free reagent in r²SCAN+rVV10 put 16 of 22 like pairs (73%) in the measured order, where the mark was 75% and chance gives 50%. No other reagent or sort of surface was tested. Si(CH₃)₄, which doesn't react, lay above SiCl₄ on 5 of the 5 fluorides that have both values, where the mark was 5 of 6. No single step's measured barrier was found.", "A search with twice the effort and another seed led DFT to a highest saddle or a product over 0.1 eV lower in 8 of 28 repeated cases (by up to 1.19 eV), and to another sort of outcome in 3. On bare oxides alone, it found a lower one in 4 of 7. A finer k-mesh changed 14 cases' energies by 0.003 eV on average (0.4% of their mean size), and by at most 0.01.", "Molecules and crystals passed our check of the changes between like cases, against measured or tabulated enthalpies, which include the vibrations that these energies lack. r²SCAN+rVV10's mean errors, with their shares of the enthalpies' mean size, were 0.17 eV (5%) for 19 sublimations of halides, 0.10 eV (9%) for 13 gaseous dimers and adducts, 0.31 eV (33%) for 9 gas reactions that each exchange two to four F for Cl (half of it from InF₃ alone) and 0.33 eV (35%) for 4 reactions that form gaseous acetylacetonates. In the first two groups its values mostly lie above the enthalpies. On r²SCAN+rVV10's structures the four shares were 4, 8, 50 and 52% in HSE06-D3(BJ); 11, 10, 39 and 46% in rev-vdW-DF2; 43, 42, 41 and 53% in RPBE; 4, 5, 35 and 24% in ωB97M-V.", "Energies are electronic ones, extrapolated to no smearing, with no zero-point, thermal or entropy terms and no spin–orbit coupling. They hold for this slab and coverage, and the slab's size wasn't varied for this case.", "No deeper bound state was searched for in this case."], "reacting_bonds": {"where_the_product's_search_began": "B goes to a bridging F of the same Li atom", "bonds_to_form": ["O157–Li52", "B151–F122"], "bonds_to_break": ["B151–O157"], "bonds_free_to_break_or_stay": ["F122–Li50", "F122–Li52", "F122–Li58", "F122–Li74", "F122–Li75"]}, "outcome": "No path for this step was found, so the barrier is unknown. The search ended thus: “The search hadn't ended after 540 DFT calculations.” The product is the lowest that a separate search with the potential found, relaxed by DFT.", "values": [{"quantity": "barrier", "definition": "No path was found.", "eV": null}, {"quantity": "adsorption energy", "definition": "The energy of the adsorbed complex less that of the reactants apart. It's negative where the gas binds, before it reacts. Only places near the reacting sites were searched.", "eV": {"r²SCAN+rVV10": -0.63, "HSE06-D3(BJ)": -0.74, "rev-vdW-DF2": -0.44, "RPBE": 0.47, "ωB97M-V": -0.61}, "agreement": "The slab's 4 methods with dispersion agree on the sign, and span 0.30 eV, or 48% of r²SCAN+rVV10's value. RPBE, without dispersion, has the opposite sign to r²SCAN+rVV10."}, {"quantity": "reaction energy", "definition": "The energy of the products apart less that of the reactants apart. It's negative where the step releases energy.", "eV": {"r²SCAN+rVV10": 0.85, "HSE06-D3(BJ)": 0.73, "rev-vdW-DF2": 0.88, "RPBE": 1.02, "ωB97M-V": 0.85}, "agreement": "The slab's 4 methods with dispersion agree on the sign, and span 0.15 eV, or 18% of r²SCAN+rVV10's value. RPBE, without dispersion, has the same sign as r²SCAN+rVV10."}], "notes": ["DFT also converged a saddle of a proposed path, at -0.56 eV from the reactants apart, which isn't on the path that is given."], "states": {"about": "All of these are r²SCAN+rVV10's, unless a key names another method. An atom's number is its place in the cell, and a bonded neighbour is any atom within about 1.3 times the sum of the covalent radii, which at a saddle can be a mere contact. Energies count from the surface before the step, with any arriving gas far away. Stiff vibrations are the harmonic ones above 1300 cm⁻¹, of the atoms around the reacting bonds alone. A slab's gap and edges are those of the whole thin slab at its k-points, surface states and underside included, so they aren't the material's own. Where a molecule has no bound empty level, its LUMO is a state of its box. The dipole is the whole cell's, and is positive where its positive end is on top.", "in_order": [{"state": "the surface before the step", "is": "a minimum", "lengths_Å": {"F122–Li50": 2.0, "F122–Li52": 1.99, "F122–Li58": 1.99, "F122–Li74": 1.99, "F122–Li75": 1.98}, "bonded_neighbours_Å": {"Li50": "F110 1.99, F120 1.99, F119 1.99, F112 1.99, F122 2.00, F80 2.00", "Li52": "F110 1.95, F129 1.99, F124 1.99, F122 1.99, F123 1.99", "Li58": "F112 1.95, F127 1.98, F132 1.99, F122 1.99, F129 1.99", "Li74": "F119 1.95, F135 1.98, F124 1.99, F133 1.99, F122 1.99", "Li75": "F120 1.95, F122 1.98, F132 1.98, F125 1.99, F133 1.99", "F122": "Li75 1.98, Li58 1.99, Li52 1.99, Li74 1.99, Li50 2.00"}, "bader_charges_e": {"Li50": 0.91, "Li52": 0.92, "Li58": 0.92, "Li74": 0.92, "Li75": 0.92, "F122": -0.91}, "gap_eV": {"r²SCAN+rVV10": 7.77, "HSE06-D3(BJ)": 8.75}, "band_edges_from_the_vacuum_eV": {"r²SCAN+rVV10": {"highest_filled": -8.18, "lowest_empty": -0.41}, "HSE06-D3(BJ)": {"highest_filled": -9.27, "lowest_empty": -0.53}}, "dipole_e_Å": -0.02}, {"state": "the arriving gas", "is": "a molecule of BC₃H₉O₃", "lengths_Å": {"B151–O157": 1.36}, "stiff_vibrations_per_cm": [1382], "bonded_neighbours_Å": {"B151": "O157 1.36, O152 1.36, O162 1.36", "O157": "B151 1.36, C158 1.42"}, "bader_charges_e": {"B151": 2.41, "O157": -1.39}, "homo_lumo_gap_eV": {"r²SCAN+rVV10": 6.81, "HSE06-D3(BJ)": 7.36}}, {"state": "the adsorbed complex", "is": "a minimum off the path, the lowest that was found with the gas whole, which may lie at another site", "energy_eV": -0.63, "lengths_Å": {"B151–O157": 1.38, "O157–Li52": 2.25, "O152–Li74": 2.35}, "stiff_vibrations_per_cm": [1327], "bonded_neighbours_Å": {"Li52": "F129 1.99, F123 2.00, F124 2.00, F122 2.03, F110 2.07, O157 2.25", "Li74": "F133 1.97, F122 1.99, F135 2.01, F124 2.04, F119 2.06, O152 2.35", "B151": "O162 1.36, O152 1.37, O157 1.38", "O152": "B151 1.37, C153 1.43, Li74 2.35", "O157": "B151 1.38, C158 1.43, Li52 2.25"}, "bader_charges_e": {"Li52": 0.92, "Li74": 0.92, "B151": 2.42, "O152": -1.4, "O157": -1.4, "sum over the atoms from the gas": -0.02}, "gap_eV": {"r²SCAN+rVV10": 6.63, "HSE06-D3(BJ)": 7.26}, "dipole_e_Å": 0.25, "other_bonds_since_the_reactants": "Li74–O152 formed"}, {"state": "the surface after the step", "is": "a minimum", "lengths_Å": {"O157–Li52": 2.03}, "bonded_neighbours_Å": {"Li50": "F119 1.98, F112 1.98, F120 1.98, F110 1.98, F80 2.00, O157 2.23", "Li52": "F110 1.93, F123 1.97, F129 2.01, F124 2.01, O157 2.03", "Li58": "F112 1.93, F127 1.97, F132 2.01, F129 2.01, O157 2.03", "Li74": "F119 1.93, F135 1.97, F133 2.01, F124 2.01, O157 2.02, C158 2.60", "Li75": "F120 1.93, F125 1.98, F132 2.01, F133 2.01, O157 2.02, C158 2.60", "O157": "C158 1.41, Li74 2.02, Li75 2.02, Li58 2.03, Li52 2.03, Li50 2.23"}, "bader_charges_e": {"Li50": 0.91, "Li52": 0.91, "Li58": 0.91, "Li74": 0.91, "Li75": 0.91, "O157": -1.36}, "gap_eV": {"r²SCAN+rVV10": 5.7, "HSE06-D3(BJ)": 6.43}, "band_edges_from_the_vacuum_eV": {"r²SCAN+rVV10": {"highest_filled": -6.12, "lowest_empty": -0.42}, "HSE06-D3(BJ)": {"highest_filled": -6.99, "lowest_empty": -0.56}}, "dipole_e_Å": 0.01, "other_bonds_since_the_reactants": "Li50–O157, Li58–O157, Li74–O157, Li74–C158, Li75–O157 and Li75–C158 formed"}, {"state": "the leaving gas", "is": "a molecule of BC₂H₆O₂F", "lengths_Å": {"B151–F122": 1.34}, "stiff_vibrations_per_cm": [1349], "bonded_neighbours_Å": {"F122": "B151 1.34", "B151": "F122 1.34, O162 1.35, O152 1.36"}, "bader_charges_e": {"F122": -0.85, "B151": 2.44}, "homo_lumo_gap_eV": {"r²SCAN+rVV10": 7.12, "HSE06-D3(BJ)": 7.67}}]}, "structures": {"about": "Positions in Å of the reacting groups and the atoms that hold them, with the vacuum along +z. The minima and saddles are r²SCAN+rVV10's. The slab is periodic in its plane, so two bonded atoms may be printed a cell apart.", "the surface before the step": "Li50 6.81 7.50 11.99; Li52 5.80 5.79 13.93; Li58 5.11 8.52 13.93; Li74 8.52 6.47 13.93; Li75 7.83 9.20 13.93; F80 6.82 7.50 9.99; F110 5.79 5.79 11.98; F112 5.11 8.52 11.98; F119 8.52 6.47 11.98; F120 7.84 9.20 11.98; F122 6.81 7.50 13.99; F123 4.77 4.09 13.99; F124 7.50 4.77 13.99; F125 8.86 10.90 13.99; F127 3.41 9.54 13.99; F129 4.09 6.81 13.99; F132 6.13 10.22 13.99; F133 9.54 8.18 13.99; F135 10.22 5.45 13.99", "the surface after the step": "Li50 6.82 7.50 12.00; Li52 5.78 5.77 13.92; Li58 5.10 8.53 13.92; Li74 8.53 6.47 13.92; Li75 7.84 9.21 13.92; F80 6.81 7.50 10.00; F110 5.80 5.80 11.99; F112 5.12 8.51 11.99; F119 8.51 6.48 11.99; F120 7.83 9.19 11.99; F123 4.77 4.08 13.99; F124 7.50 4.74 13.98; F125 8.86 10.91 13.99; F127 3.41 9.54 13.99; F129 4.06 6.81 13.99; F132 6.13 10.25 13.98; F133 9.57 8.19 13.98; F135 10.22 5.45 13.99; O157 6.81 7.50 14.22; C158 6.87 7.52 15.63; H159 7.20 8.49 16.03; H160 5.89 7.31 16.09; H161 7.57 6.76 16.04"}, "run_times": ["search for a molecule's low forms with the learned potential OrbMol-v2, 2 runs (12 to 16 atoms): 14 to 39 s each on 8 vCPUs (Intel Xeon).", "search for the step's paths with the learned potential PET-MAD and D3(BJ), 2 runs (166 atoms): 8,294 to 9,019 s each on 16 vCPUs (AMD EPYC, Intel Xeon).", "r²SCAN+rVV10 relaxation, with the learned potential PET-MAD choosing the steps, 10 runs (150 to 166 atoms): 24 to 418 s each on 16 vCPUs (AMD EPYC, Intel Xeon, Intel Xeon 6975P-C, Intel Xeon Platinum 8488C).", "r²SCAN+rVV10 single point, with a search for lower electronic states, 10 runs (150 to 166 atoms): 33 to 105 s each on 16 vCPUs (AMD EPYC, Intel Xeon, Intel Xeon 6975P-C, Intel Xeon Platinum 8488C).", "r²SCAN+rVV10 relaxation of a molecule in the DFT code, with the learned potential PET-MAD choosing the steps, 3 runs (12 to 16 atoms): 24 to 44 s each on 8 vCPUs (AMD EPYC, Intel Xeon).", "r²SCAN+rVV10 single point of a molecule in the DFT code, with a search for lower electronic states, 6 runs (12 to 16 atoms): 27 to 92 s each on 8 vCPUs (AMD EPYC, AMD EPYC 9755, Intel Xeon).", "r²SCAN+rVV10 search for saddles and their ends in the DFT code, with the learned potential PET-MAD choosing the steps, 2 runs (166 atoms): 9,349 to 14,026 s each on 16 vCPUs (AMD EPYC, AMD EPYC 9755).", "search for the lowest product with the learned potential PET-MAD and D3(BJ) (166 atoms): 612 s on 16 vCPUs (AMD EPYC).", "rev-vdW-DF2 single point of a molecule in the DFT code, with a search for lower electronic states, 4 runs (12 to 16 atoms): 31 to 57 s each on 8 vCPUs (AMD EPYC, AMD EPYC 9755, Intel Xeon).", "RPBE single point of a molecule in the DFT code, with a search for lower electronic states, 4 runs (12 to 16 atoms): 21 to 36 s each on 8 vCPUs (AMD EPYC 9755, Intel Xeon).", "HSE06-D3(BJ) single point of a molecule in the DFT code, with a search for lower electronic states, 3 runs (12 to 16 atoms): 11 to 16 s each on one H100.", "ωB97M-V single point of a molecule in the DFT code, with a search for lower electronic states, 3 runs (12 to 16 atoms): 16 to 21 s each on one H100.", "HSE06-D3(BJ) single point of a molecule in the DFT code, with a search for lower electronic states (12 atoms): 51 s on 8 vCPUs (AMD EPYC 9755).", "ωB97M-V single point of a molecule in the DFT code, with a search for lower electronic states (12 atoms): 98 s on 8 vCPUs (AMD EPYC).", "rev-vdW-DF2 single point, with a search for lower electronic states, 6 runs (150 to 166 atoms): 28 to 90 s each on 16 vCPUs (AMD EPYC, Intel Xeon, Intel Xeon Platinum 8488C).", "RPBE single point, with a search for lower electronic states, 6 runs (150 to 166 atoms): 17 to 112 s each on 16 vCPUs (AMD EPYC, Intel Xeon, Intel Xeon Platinum 8488C).", "HSE06-D3(BJ) single point, with a search for lower electronic states, 5 runs (150 to 166 atoms): 15 to 36 s each on one H100.", "ωB97M-V single point, with a search for lower electronic states, 5 runs (150 to 166 atoms): 19 to 29 s each on one H100.", "r²SCAN+rVV10 force constants by finite differences in the DFT code, 4 runs (150 to 166 atoms): 309 to 928 s each on 16 vCPUs (AMD EPYC, AMD EPYC 9755, Intel Xeon, Intel Xeon Platinum 8124M).", "r²SCAN+rVV10 force constants by finite differences in the DFT code, 2 runs (12 to 16 atoms): 69 to 73 s each on 8 vCPUs (AMD EPYC).", "HSE06-D3(BJ) single point, with a search for lower electronic states (150 atoms): 21 s on one H200.", "ωB97M-V single point, with a search for lower electronic states (150 atoms): 25 s on one H200.", "search for low forms with the learned potential PET-MAD and D3(BJ) (154 atoms): 1,523 s on 16 vCPUs (AMD EPYC).", "r²SCAN+rVV10 relaxation of a molecule in the DFT code, with the learned potential OrbMol-v2 choosing the steps, 3 runs (12 to 16 atoms): 38 to 59 s each on 16 vCPUs (AMD EPYC, Intel Xeon)."]}